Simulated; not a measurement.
{"formula": "NbWPt14", "space_group": "P4/mmm", "property": "Bader charges", "method": {"name": "r²SCAN, with Bader's analysis of the density", "program": "our DFT code", "known_error": "In our tests on over 100 crystals, our DFT code's and VASP's mean charges of an element differed by 0.01 e in the median, and by about 0.3 e at most, in perchlorates, where our DFT code's match a calculation with all the electrons."}, "notes": ["Sites are numbered by element in the order of the structure's list, and are given only where an element's atoms differ by 0.05 e or more.", "A Bader charge is not an oxidation state: in a salt it's usually smaller, and in an alloy it also counts how the atoms share the space.", "Our own script averages the atoms' charges, and gives any maximum of the density on a bond between two like atoms of a non-metal or metalloid to those atoms.", "Electrons between the atoms, as in an electride, count as an atom's unless the density has a maximum there.", "The values leave out spin–orbit coupling."], "values": {"mean_charges_e": {"Nb": 1.76, "W": 1.48, "Pt": -0.23}, "charges_of_unlike_sites_e": {"Pt1": -0.13, "Pt2": -0.11, "Pt3": -0.06, "Pt4": -0.4, "Pt5": -0.26}, "mean_basin_volumes_Å3": {"Nb": 11.2, "W": 12.3, "Pt": 15.9}}, "structure": {"cell": {"a": 5.575, "c": 7.919}, "sites": [["Nb", "1a", 0, 0, 0], ["W", "1c", 0.5, 0.5, 0], ["Pt", "1b", 0, 0, 0.5], ["Pt", "1d", 0.5, 0.5, 0.5], ["Pt", "2e", 0, 0.5, 0.5], ["Pt", "2f", 0, 0.5, 0], ["Pt", "8r", 0.2514, 0.2514, 0.241]], "relaxed_in": "r²SCAN", "starting_structure": "a calculated one from the Alexandria database"}, "ground_state": {"method": "r²SCAN", "program": "our DFT code", "energy_above_hull_meV_per_atom": 41, "magnetic_order": "none"}, "run_times": {"this_property": ["Our DFT code, r²SCAN single point with Bader charges (16 atoms, 864 k-points): 29 s on 16 vCPUs (Intel Xeon)."]}}